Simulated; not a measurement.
{"formula": "BiInO3", "space_group": "Pnma", "property": "point defect", "of": {"defect": "Bi vacancy"}, "method": {"name": "HSE06 supercell at one k-point, with the atoms held where r²SCAN left them after a search in PBEsol, and corrected for its size", "program": "VASP 6.6.1, with our DFT code for the band gap and the permittivities, and pydefect 0.10.1 for the correction", "known_error": "This sort of defect wasn't checked systematically, but donors' levels deeper than 0.1 eV were 0.3 eV from measured ones on average, and anion vacancies' 0.5 eV."}, "notes": ["Charges from +1 to −3 were calculated, in a supercell of 80 atoms whose images lie 11.2 Å apart. There, at one mean-value k-point, away from Γ, VASP relaxed 33 defect structures with PBEsol, and then, with r²SCAN, the best at each charge that the defect held. A relaxation stops, often at its first step in the second functional, once it is predicted to gain under 4 meV more in the first or 8 meV in the second, and that gain is counted. One that runs out of steps may have up to 50 meV left. The size correction (after Kumagai and Oba) uses a static permittivity of 28 to 126 by axis.", "In such a compound of Bi, HSE06's gap may be too wide as well as too narrow, and the levels' depths err with it.", "The remaining notes are on the crystal's structure and ground state.", "A real form can lie above another if it is made at high pressure or temperature. DFT can also misrank two forms, as r²SCAN puts rutile above anatase, and hcp Co above bcc.", "With spin–orbit coupling a gap in r²SCAN is usually too narrow, so it needn't be nearer the real one than the gap without."], "caution": "Some of these results are doubtful; see the notes after them.", "values": {"host_band_gap_eV": 3.69, "stable_charges": [1, -1, -3], "further_charges_may_be_stable": true, "transition_levels": [{"charges": "+1/-1", "above_valence_band_eV": 0.76, "below_conduction_band_eV": 2.93}, {"charges": "-1/-3", "above_valence_band_eV": 0.86, "below_conduction_band_eV": 2.83}]}, "structure": {"cell": {"a": 6.038, "b": 8.125, "c": 5.6}, "sites": [["Bi", "4c", 0.0409, 0.25, 0.4881], ["In", "4a", 0, 0, 0], ["O", "4c", 0.4548, 0.25, 0.6327], ["O", "8d", 0.1842, 0.5576, 0.6701]], "relaxed_in": "r²SCAN", "starting_structure": "a calculated one from the Materials Project"}, "ground_state": {"method": "r²SCAN", "program": "our DFT code", "energy_above_hull_meV_per_atom": 36, "magnetic_order": "none"}, "notes_on_the_results": {"notes": ["The perfect crystal gains by a distortion that a defect or a carrier set off in another calculation, so it is probably unstable at 0 K, and these numbers are for the undistorted form.", "VASP then ran HSE06 on five of the defect's structures and on the perfect cell, with the atoms held. Those are the states that were stable in r²SCAN or might become so, and the hybrid hasn't tested any other charge. The valence-band top is the perfect cell's highest level, moved by r²SCAN's step from its k-point to the true top, and the gap of 3.7 eV is HSE06's by our DFT code. These values leave out spin–orbit coupling, which narrows the ground state's gap by 0.28 eV.", "As the Fermi level rises through the gap, the defect's charge goes from +1 to −1, then −3. (+1/−1) lies 0.76 eV above the valence-band top and 2.93 eV below the conduction-band bottom. It takes more than one electron at once, but there the charge 0 lies 0.03 eV higher, so near that a negative U isn't shown. (−1/−3) lies 0.86 eV above the valence-band top and 2.83 eV below the conduction-band bottom. It takes more than one electron at once (negative U), and there the charge −2 lies 0.12 eV higher.", "Counting from the valence-band top, the study from r²SCAN's energies, in the same gap, has (+1/−1) at 0.83 eV; (−1/−3) at 0.93 eV.", "At a charge of −3, its 4 nearest O (at first 2.19 to 2.63 Å away) move by up to 0.4 Å outwards. At a charge of −1, its 4 nearest O (at first 2.19 to 2.63 Å away) move by up to 0.4 Å outwards. At a charge of +1, its 4 nearest O (at first 2.19 to 2.63 Å away) move by up to 0.3 Å outwards and 0.1 Å inwards.", "At a charge of −1 or above, the vacancy's holes can bond the anions around it in many ways. So further starting structures brought those anions together, or moved one towards the empty site. The most promising new structures, if any, were also relaxed in r²SCAN, and count where it finds them clearly lower. A still lower one isn't ruled out. Not every starting structure settled in the search for a distortion that traps a hole at a charge of −3, so a lower state at a charge of −2 may have been missed.", "The remaining notes are on the crystal's structure and ground state.", "Another structure of this formula, one from the Materials Project in space group Pna2_1, lies 8 meV per atom below the crystal.", "Without spin–orbit coupling, a wide gap in r²SCAN of an oxide of Bi is typically within about 10% of the measured edge of absorption."]}, "run_times": {"this_property": ["Our DFT code, r²SCAN single point (20 atoms, 36 k-points): 11 s on 4 vCPUs (AMD EPYC).", "Our DFT code, HSE06 single point with band energies (20 atoms, 24 k-points, bands at 5 k-points): 87 s on 16 vCPUs (AMD EPYC).", "Our DFT code, r²SCAN single point with band energies (20 atoms, 90 k-points, bands at 4 k-points): 18 s on 4 vCPUs (AMD EPYC).", "Our DFT code, r²SCAN DFPT Γ-point phonons, permittivity and Born charges with their ground state (20 atoms, 36 k-points, further k-points of its own for the field's response): 50 s on 16 vCPUs (AMD EPYC).", "Our DFT code, r²SCAN DFPT Γ-point phonons with their ground state (20 atoms, 144 k-points): 83 s on 16 vCPUs (AMD EPYC).", "pydefect, finite-size charge corrections, 45 runs: 2 to 4 s each on 4 vCPUs, summing to 1.9 min.", "Its runs, timed or not, include those on the perfect crystal, and the semilocal search for the defect's structures."]}}